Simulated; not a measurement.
{"formula": "Mn5Sn7", "space_group": "I4mm", "property": "surface energy and work function", "of": {"face": "(1 1 0)", "termination": "half a plane of Sn, with Sn at 0.43 Å beneath it as cut"}, "method": {"name": "r²SCAN on a slab", "program": "dft", "known_error": "In our r²SCAN tests on four faces of Fe and Ni, work functions were 0.25 to 1.0 eV too low, and Fe's mean surface energy matched measurement; other magnets' are untested."}, "notes": ["The slab was started in the crystal's magnetic order, and no other was tried at the face.", "The surface stress is rough: in our test on one face of a metal, it went from 0.8 to 1.9 N/m with the mesh and the thickness.", "The moments are sizes, for each element's outermost atoms, however deep those lie. Each is within a sphere whose radius is about 0.4 of its atom's shortest bond, so a change in that bond at the face changes the value by that alone.", "The cut leaves half of one plane on each side, and a face that ends in a whole plane can have very different values.", "The cut breaks 19.5 Mn–Sn (2.77 to 2.94 Å) and 14.6 Sn–Sn (3.17 to 3.42 Å) bonds per nm², for the two new faces together.", "The slab is bare and stoichiometric. A learned potential (PET-OMat) chose its cut and starting positions, from which r²SCAN relaxed it. A reconstruction may have been missed, and no other thickness was tried.", "The values leave out spin–orbit coupling.", "The remaining notes are on the crystal's structure and ground state.", "r²SCAN puts grey tin, the reference for Sn, about 0.1 eV per atom too far below white tin, the metal (against the real difference in Mehl et al., arXiv:2010.07168). So a metal's formation energy can be about 0.1 eV too high for each Sn atom, as our fit to measured intermetallics also finds, with a wide scatter. That changes its energy above the hull only where elemental Sn is a competing phase.", "A non-collinear magnetic order, of which none was calculated, may be lower.", "r²SCAN can give a metal moments that are too large, or that the real one lacks, and can choose the wrong order.", "r²SCAN's large moments on Mn made several metals' volumes over 5% too large in our tests."], "caution": "The crystal's structure or ground state is in some doubt; see the notes after the results.", "values": {"surface_energy_J_per_m2": 0.84, "work_function_eV": 4.47, "tensile_surface_stress_averaged_over_directions_N_per_m": 0.6, "outer_atoms_move_out_from_slab_middle_A": {"Sn": -0.1}, "moment_within_spheres_of_topmost_atoms_μB": {"Mn": 3.9}, "their_moment_within_spheres_in_the_crystal_μB": {"Mn": 3.65}}, "structure": {"cell": {"a": 8.767, "c": 6.633}, "sites": [["Mn", "2a", 0, 0, 0], ["Mn", "8d", 0.2267, 0, 0.2991], ["Sn", "2a", 0, 0, 0.5994], ["Sn", "4b", 0, 0.5, 0.043], ["Sn", "8c", 0.2157, 0.2157, 0.9664]], "relaxed_in": "r²SCAN", "starting_structure": "a calculated one from the Alexandria database", "slab": {"atoms": 48, "thickness_A": 12.4, "surface_cell": {"a": 6.63, "b": 12.4, "gamma": 90.0}}}, "ground_state": {"method": "r²SCAN", "program": "dft", "energy_above_hull_meV_per_atom": 79, "magnetic_order": "ferrimagnetic", "kind_of_order_is_decided_in_this_method": false}, "notes_on_the_results": {"notes": ["Another cut of this face gives 0.78 J/m², as the mean of its two sides.", "The remaining notes are on the crystal's structure and ground state.", "The magnetic order is undecided, since the lowest states are too close to rank with confidence."]}, "run_times": {"this_property": ["The learned potential PET-OMat, first guess at the structure, which DFT may not use (12 atoms): 12 s on 4 vCPUs (AMD EPYC).", "The learned potential PET-OMat, screening and relaxations of candidate slabs, 4 runs (at most 96 atoms): from 55 s (1 face) to 3.4 min (12 faces) on 16 vCPUs, summing to 6.5 min.", "r²SCAN relaxation in a fixed cell, 5 runs (spin-polarised, cell with vacuum): from 64 s (24 atoms, 36 k-points, 5 steps) to 15 min (72 atoms, 15 k-points, 10 steps) on 16 vCPUs, summing to 34 min.", "r²SCAN single point, 7 runs (spin-polarised): from 62 s (24 atoms, 64 k-points, cell with vacuum) to 8.3 min (48 atoms, 35 k-points, cell with vacuum) on 16 vCPUs, summing to 29 min.", "r²SCAN single point (12 atoms, 832 k-points, spin-polarised): 5.1 min on 4 vCPUs (Intel Xeon 6975P-C).", "r²SCAN single point, 3 runs (spin-polarised): from 2.6 min (12 atoms, 945 k-points) to 3.5 min (24 atoms, 495 k-points) on 16 vCPUs (AMD EPYC), summing to 9.5 min.", "r²SCAN single point (36 atoms, 63 k-points, spin-polarised, cell with vacuum): 8 s on one H100 GPU.", "r²SCAN relaxation in a fixed cell (36 atoms, 30 k-points, spin-polarised, cell with vacuum, 7 steps): 10 s on one H100 GPU.", "Together these used 21 vCPU-hours and 19 s of an H100.", "These runs were for 6 cuts of its faces together."]}}